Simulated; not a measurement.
{"fragment": "CHNCC", "formula": "C3HN", "face": "CoAl(110)", "about": "Part of a network of reactions for the thermal atomic layer deposition of CoAl on itself. The slab was cut from the crystal at rev-vdW-DF2's lattice (a = 2.839 Å), and is 6.2 Å thick, with its lowest 50% of atoms held and Al and Co outermost. It's the face that NiAl and RhAl have lowest in rev-vdW-DF2, and its surface energy is 5% above that of CoAl's own lowest, (210), at the middle of the film's range of chemical potentials. In rev-vdW-DF2's tests of this slab with Cl, CO and an adatom, a finer k-mesh than the energies' moved an energy of adsorption by up to 0.02 eV (0.8%), a wider cell (where the site was the same) by 0.006 eV (0.3%), and more held layers by 0.04 eV (1.9%), where the percentages are of those energies' mean size. The clean slab has no moment in rev-vdW-DF2, but r²SCAN+rVV10 has a magnetic state that is 41 meV an atom lower, which isn't used.", "method": "Plane-wave PAW DFT. rev-vdW-DF2 made the structures and vibrations, from starts that learned potentials proposed, and r²SCAN+rVV10, optB88-vdW and RPBE are single points on those structures. optB88-vdW is close kin to rev-vdW-DF2, so their agreement shows little, and RPBE has no dispersion, so it binds large fragments too weakly. A star marks what is adsorbed. Each fragment is alone in its cell on a clean face, where a film that grows is crowded and rough. Energies are electronic, with no zero-point energy unless they say so. The slab is Al32Co32, with its lowest 32 atoms held, in a cell of 0.91 nm² by 22.5 Å, with a dipole correction. Its k-mesh is 2×2 shifted for structures and 3×3 shifted for energies, which are extrapolated from a Gaussian smearing of 0.2 eV. Each energy had a search for lower electronic states. rev-vdW-DF2's also tested for a magnet, and the other methods have spin only where it found one. Free molecules and solids were relaxed in rev-vdW-DF2 too, in cells and meshes of their own, and each method has one cutoff for them and the slab. Atoms count as bonded within 1.22 times the sum of their covalent radii plus 0.1 Å, and hollows of different stacking aren't told apart. Wavenumbers are with the slab held still, so by the reduced mass the stretch of a bond to one of its atoms is too low, by up to about half where that atom is much the lighter.", "search": "The learned potential PET-MAD relaxed 112 starts, which were made by docking it at random sites. It then tried 64 changes to the lowest. Another learned potential relaxed 144 more starts. DFT relaxed 3 of the proposed structures.", "known_errors": ["Against 9 binding energies of H, O and small molecules on Ru, Rh and Ir, derived from measurements, the mean absolute error was 0.33 eV (29% of the mean size) in rev-vdW-DF2, 0.49 (43%) in r²SCAN+rVV10, 0.33 (29%) in optB88-vdW and 0.29 (25%) in RPBE. In rev-vdW-DF2, all of them were too strong. RPBE's error is mostly that of NH₃ and two alkanes, which it binds too weakly or not at all. In rev-vdW-DF2, 7 differences between them of over 0.2 eV (0.61 on average) were 25% off, and 100% had the right sign. So rev-vdW-DF2 missed our pass mark (0.2 eV and 25%, with differences under 50% off and 85% right in sign). Trends between faces are barely tested. No measured case had a halogen, a precursor or a large ligand, or was on Mo or a compound.", "A random 75 early fragments were searched again, about three times as hard and from another seed. In rev-vdW-DF2 that found a state over 0.1 eV lower (3% of a mean formation energy) in 6 of them, by at most 0.8 eV. The larger ones among them had had about 50 to 65 starts on PET-MAD, where later ones have 112."], "first_starts_that_became_something_else_on_PET-MAD": {"CCNC* + H*": 3, "cyclo[CCCHN]*": 1}, "formation_energy_eV": {"reaction": "3 CH4(g) + NH3(g) → CHNCC* + 7 H2(g)", "rev-vdW-DF2": 5.06, "r²SCAN+rVV10": 5.51, "optB88-vdW": 5.1, "RPBE": 6.26, "range": "1.20 eV, 22% of their mean size (0.45 eV without RPBE)", "signs": "agree"}, "in_rev-vdW-DF2": {"bonded": "C to 1 Al and 2 Co; C to 1 Al and 1 Co (×2)", "bonds_to_the_slab_Å": {"C1–Co(s)": [1.82, 2.06], "C1–Al(s)": [2.17], "C2–Co(s)": [1.99], "C2–Al(s)": [2.26], "C4–Co(s)": [1.94], "C4–Al(s)": [2.44]}, "own_bonds_Å": {"C1–C2": 1.33, "C2–N3": 1.35, "N3–C4": 1.32, "C4–H5": 1.1}, "bader_charge_e": -1.5, "bader_charges_e": {"C1": -0.64, "C2": 0.01, "N3": -1.13, "C4": 0.21, "H5": 0.05}, "work_function_eV": {"clean": 5.0, "with_it": 5.11}, "d_band_centre_of_the_bonded_atoms_when_clean_eV": -0.72, "largest_move_of_a_slab_atom_Å": 0.22, "wavenumbers_cm-1": "133 202 272 302 338 428 440 530 586 815 940 1209 1353 1556 2975", "poses_and_their_eV_above_it_on_the_structures_mesh": [["C to 1 Al and 2 Co; C to 1 Al and 1 Co (×2)", 0.0], ["C to 2 Al and 2 Co; C to 1 Co (×2)", 0.01], ["C to 1 Al and 2 Co; C to 1 Al and 1 Co (×2)", 0.09]], "structure_Å": "C1 0.00 0.00 1.17; C2 0.13 1.28 1.53; N3 -0.40 2.28 2.26; C4 -1.18 3.19 1.71; H5 -1.52 3.95 2.42; Al(s) -1.36 1.04 -0.16; Co(s) -0.30 -1.26 -0.11; Co(s) 1.26 1.04 -0.09; Al(s) 0.48 3.38 -0.07; Co(s) -1.97 3.39 -0.05"}, "run_times": ["a search for a fragment's poses with the learned potential PET-MAD (69 atoms): 328 s on 16 vCPUs (AMD EPYC).", "relaxations with a learned potential, and not DFT (69 atoms): 15 s on one shared H100.", "rev-vdW-DF2 relaxation of a slab, 4 runs (64 to 69 atoms): 17 to 107 s each on 16 vCPUs (AMD EPYC, Intel Xeon).", "rev-vdW-DF2 single point on a slab, with a search for lower electronic states, 4 runs (64 to 69 atoms): 11 to 919 s each on 16 vCPUs (AMD EPYC, Intel Xeon).", "r²SCAN+rVV10 single point on a slab, with a search for lower electronic states, 2 runs (64 to 69 atoms): 62 to 162 s each on 16 vCPUs (AMD EPYC, Intel Xeon).", "optB88-vdW single point on a slab, with a search for lower electronic states, 2 runs (64 to 69 atoms): 23 to 44 s each on 16 vCPUs (AMD EPYC, Intel Xeon).", "RPBE single point on a slab, with a search for lower electronic states, 2 runs (64 to 69 atoms): 15 to 21 s each on 16 vCPUs (AMD EPYC).", "rev-vdW-DF2 force constants of an adsorbate by finite differences in the DFT code (69 atoms): 290 s on 16 vCPUs (AMD EPYC)."]}